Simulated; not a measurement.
{"formula": "Ti3PtGa2", "space_group": "P4/mmm", "property": "altermagnetism and spin splitting", "method": {"name": "r²SCAN", "program": "dft", "known_error": "Its classing of a given order agreed with a second analysis for all 137 antiferromagnets in our tests, so it is as sure as the calculated order and structure."}, "notes": ["The values leave out spin–orbit coupling.", "The remaining notes are on the crystal's structure and ground state.", "r²SCAN can give a metal moments that are too large, or that the real one lacks, and can choose the wrong order."], "structure": {"cell": {"a": 2.81, "c": 11.774}, "sites": [["Ti", "1a", 0, 0, 0], ["Ti", "2g", 0, 0, 0.336], ["Pt", "1d", 0.5, 0.5, 0.5], ["Ga", "2h", 0.5, 0.5, 0.1673]], "relaxed_in": "r²SCAN", "starting_structure": "a calculated one from the Alexandria database"}, "values": {"is_altermagnet": false, "largest_spin_moment_within_a_sphere_μB": 0.71}, "ground_state": {"method": "r²SCAN", "program": "dft", "energy_above_hull_meV_per_atom": 19, "magnetic_order": "antiferromagnetic"}, "notes_on_the_results": {"notes": ["In the calculated order, spins are parallel out to 2.81 Å, and opposed in all of the Ti2–Ti2 pairs at 3.86 Å and in none at 3.97 Å. An element's sites are numbered as they come in the structure. The real crystal's pattern can be another.", "It isn't an altermagnet, since a translation takes one spin's atoms to the other's, which makes the two spins' bands the same at every k-point. None of the orders that were searched is one."]}}